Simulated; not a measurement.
{"material": "amorphous Tm₂O₃ on monolayer WSe₂", "family": "amorphous insulators on monolayer channels", "design": {"channel": "WSe2", "host": "Tm", "guest": null, "share": 0.4, "nitrogen": 0}, "what": "one periodic stack of amorphous Tm₂O₃ and monolayer WSe₂, with two interfaces", "formula": "Tm46W12H8O73Se24", "method": "A stack is periodic, with one perfect trigonal prismatic sheet of 12 formula units between the two faces of a film of the insulator. The film was melted and quenched alone by the learned potential PET-MAD, with every mass set to 25 u, and four hydrogens on each face, which extra anions balance (two H₂O in an oxide). Restraints kept it within 21 Å, the anions apart, and each hydrogen on an anion near its face. That potential, with D3's dispersion, laid the sheet on the film and set the stack's height. Then r²SCAN+rVV10 relaxed its atoms for up to about eight steps at Γ, and r²SCAN at one other k-point lined up the sheet and the film's middle by the potentials at their atoms. The insulator's edges are medians over 6 cells of the glass alone, which PET-MAD quenched and r²SCAN relaxed. They are from PBE0 with 1/ε∞ of exact exchange, in one snapshot of PET-MAD's zero-point and 300 K vibrations. The sheet is cut from the 2H crystal, as r²SCAN+rVV10 relaxes that. Its edges are the free sheet's in HSE06, each moved as spin–orbit coupling moves r²SCAN's. The code is our DFT code, but for the crystal, the spin–orbit shifts and the glass's ε∞, which are VASP's.", "check_against_measurements": {"summary": "This method failed its check, against 20 barriers for holes by photoemission on MoS₂ and WS₂ of one or more layers. A change of insulator was 1.31 eV off (root mean square), where 0.5 was allowed and predicting no change gives 1.28. The values were 1.0 eV off, and the worst, one each of TiO₂ and ZnO, 2.5 eV. Three changes of channel on silica were 0.95 eV off, against 0.57. Six conduction edges by internal photoemission were from 0.4 eV too low to 1.4 eV too high. These figures are from before hydrogen was tethered to the anions in the melt. The channel's gap, which the barrier for electrons subtracts, is unchecked, as are the density, the permittivity and the bonds.", "properties": {}}, "known_limit": "Where our DFT code holds a lanthanide's 4f shell in the core, it uses pslibrary's PAW files with an added f projector. That projector was set by agreement with VASP, so a repeat in VASP isn't wholly independent.", "caveats": ["The barriers rest on the dipoles of the film's faces, which the potential and the assumed amount of hydrogen set, and the standard errors leave that out. The potential feels no long-range field, and nothing keeps a film unpolarised. So a stack's barriers are for the film's middle, between faces whose own can differ by 2 eV. An insulator that is grown on a sheet may meet it quite differently, and its screening of the sheet's gap isn't included.", "A stack has a gap if r²SCAN gives it over 0.3 eV at its one k-point. The others are averaged in, and the mean is unsound if they are the majority.", "The learned potential treated Tm as Lu. DFT has Tm with its 4f shell in the core, so the edges leave out any 4f levels.", "By our own rule, a cell is partly crystallised if its cations' strongest Bragg peak is over half a perfect crystal's. Glassy ones have 0.15 to 0.4 of it, and some lie between.", "The hybrid's gaps of these glasses can miss those of real films by about 2 eV either way. Silica's is 9.9 eV against a measured 8.9 (Afanas'ev and Stesmans, 2000).", "The quick quench leaves defects in some films, such as molecules of water, or silicon with under four anions."], "this_stack": {"electron_barrier_ev": 2.159, "hole_barrier_ev": 1.734, "r2scan_gap_at_one_k_point_ev": 2.123}, "mean_of_all_stacks": {"electron_barrier_ev": 2.587, "hole_barrier_ev": 1.307, "percent_with_a_gap": 100.0}, "partly_crystallised": false, "strongest_bragg_peak_of_the_cations": 0.315, "closest_pair_across_without_hydrogen": {"atoms": "Se–O", "angstrom": 2.79}, "hydrogens_on_no_anion": 0, "oxygens_with_two_or_more_hydrogens": 0, "quench_ps": 15.0, "structure_from_learned_potential": {"lattice_angstrom": [[11.424, 0.0, 0.0], [-5.712, 9.894, 0.0], [0.0, 0.0, 23.924]], "sites_fractional": [["W", 0.2009, 0.6643, 0.0695], ["Se", 0.8678, 0.334, 0.0005], ["Se", 0.867, 0.3329, 0.1383], ["W", 0.3669, 0.9996, 0.0692], ["Se", 0.0346, 0.6655, 0.9995], ["Se", 0.0363, 0.6683, 0.1374], ["W", 0.1996, 0.1676, 0.0695], ["Se", 0.8661, 0.8334, 0.9985], ["Se", 0.8676, 0.8344, 0.1381], ["W", 0.3659, 0.4998, 0.0705], ["Se", 0.0337, 0.1671, 0.9997], ["Se", 0.0326, 0.1657, 0.1392], ["W", 0.5328, 0.8329, 0.0698], ["Se", 0.2013, 0.4989, 0.9999], ["Se", 0.1996, 0.4995, 0.1405], ["W", 0.5322, 0.3333, 0.0709], ["Se", 0.201, 0.001, 0.9994], ["Se", 0.1997, 0.9992, 0.1373], ["W", 0.7001, 0.6689, 0.0696], ["Se", 0.3674, 0.3341, 0.0007], ["Se", 0.3657, 0.333, 0.1402], ["W", 0.8671, 0.0003, 0.0689], ["Se", 0.5319, 0.6661, 0.0003], ["Se", 0.5336, 0.6676, 0.1397], ["W", 0.699, 0.1662, 0.0694], ["Se", 0.3654, 0.8311, 0.0003], ["Se", 0.3661, 0.833, 0.1392], ["W", 0.8683, 0.5009, 0.0698], ["Se", 0.5321, 0.1673, 0.0011], ["Se", 0.533, 0.1657, 0.1395], ["W", 0.033, 0.8333, 0.0681], ["Se", 0.6998, 0.5012, 0.0023], ["Se", 0.7011, 0.5015, 0.1391], ["W", 0.0354, 0.3337, 0.0698], ["Se", 0.6994, 0.9997, 0.0001], ["Se", 0.7003, 0.0002, 0.1387], ["O", 0.6939, 0.5617, 0.6597], ["Tm", 0.1798, 0.2909, 0.6995], ["O", 0.3606, 0.7824, 0.7073], ["O", 0.0458, 0.2862, 0.7687], ["Tm", 0.9118, 0.5166, 0.4414], ["Tm", 0.5418, 0.8281, 0.5676], ["Tm", 0.4309, 0.5987, 0.4383], ["Tm", 0.1007, 0.7857, 0.2891], ["O", 0.465, 0.2215, 0.3008], ["Tm", 0.4697, 0.8198, 0.8682], ["O", 0.9915, 0.4212, 0.3844], ["Tm", 0.399, 0.2384, 0.6119], ["O", 0.2467, 0.5116, 0.3869], ["O", 0.2742, 0.0192, 0.447], ["O", 0.7581, 0.3969, 0.5032], ["Tm", 0.8965, 0.4461, 0.8619], ["O", 0.7608, 0.8899, 0.5662], ["O", 0.2198, 0.9196, 0.7452], ["Tm", 0.9377, 0.3671, 0.723], ["O", 0.8295, 0.2008, 0.5852], ["O", 0.96, 0.6579, 0.8479], ["O", 0.1086, 0.1854, 0.4098], ["O", 0.1163, 0.9867, 0.269], ["Tm", 0.4093, 0.0334, 0.5165], ["O", 0.0608, 0.1732, 0.5176], ["O", 0.9176, 0.9392, 0.7923], ["O", 0.2823, 0.1172, 0.5433], ["O", 0.2291, 0.5466, 0.5732], ["Tm", 0.7621, 0.7101, 0.3761], ["O", 0.865, 0.6372, 0.5653], ["O", 0.9629, 0.2146, 0.3138], ["O", 0.5252, 0.4095, 0.5457], ["O", 0.9872, 0.9019, 0.4988], ["O", 0.2001, 0.1566, 0.7529], ["Tm", 0.9165, 0.6836, 0.652], ["Tm", 0.1272, 0.7301, 0.7874], ["O", 0.915, 0.6695, 0.2438], ["O", 0.0195, 0.133, 0.6425], ["O", 0.7848, 0.3855, 0.6635], ["Tm", 0.3951, 0.5006, 0.5642], ["Tm", 0.8067, 0.5072, 0.3039], ["Tm", 0.3702, 0.1365, 0.7437], ["O", 0.4978, 0.9946, 0.9045], ["Tm", 0.6707, 0.4218, 0.7328], ["O", 0.2711, 0.3253, 0.6133], ["O", 0.5981, 0.0622, 0.3591], ["O", 0.0882, 0.4451, 0.8726], ["O", 0.7922, 0.6243, 0.4486], ["O", 0.7393, 0.3907, 0.3828], ["Tm", 0.2281, 0.6948, 0.3836], ["O", 0.9511, 0.8791, 0.6438], ["O", 0.6598, 0.5591, 0.304], ["O", 0.0781, 0.3952, 0.6602], ["O", 0.009, 0.427, 0.5069], ["O", 0.5305, 0.2409, 0.8028], ["O", 0.3323, 0.8488, 0.5682], ["O", 0.5487, 0.1757, 0.4559], ["Tm", 0.6122, 0.9458, 0.4242], ["O", 0.4753, 0.3152, 0.6937], ["Tm", 0.5563, 0.614, 0.7018], ["Tm", 0.1407, 0.657, 0.5491], ["O", 0.1124, 0.5592, 0.7483], ["O", 0.7268, 0.8445, 0.4299], ["O", 0.5428, 0.671, 0.5145], ["O", 0.1141, 0.6955, 0.4586], ["Tm", 0.0845, 0.1274, 0.3233], ["Tm", 0.8687, 0.1007, 0.795], ["O", 0.5518, 0.5421, 0.3987], ["O", 0.6503, 0.5733, 0.7776], ["Tm", 0.6292, 0.1442, 0.8542], ["O", 0.2495, 0.3334, 0.3014], ["Tm", 0.8378, 0.7274, 0.808], ["Tm", 0.7762, 0.7394, 0.5191], ["Tm", 0.0822, 0.0334, 0.5809], ["O", 0.4104, 0.275, 0.401], ["Tm", 0.2626, 0.2089, 0.468], ["Tm", 0.0951, 0.3581, 0.445], ["O", 0.825, 0.1471, 0.4382], ["O", 0.8372, 0.2155, 0.8573], ["O", 0.9663, 0.928, 0.3761], ["O", 0.3308, 0.4988, 0.7263], ["Tm", 0.603, 0.3947, 0.4487], ["Tm", 0.6736, 0.1665, 0.6461], ["O", 0.7864, 0.1281, 0.7164], ["O", 0.1567, 0.6305, 0.298], ["O", 0.6806, 0.8234, 0.7113], ["Tm", 0.0825, 0.8578, 0.4249], ["Tm", 0.2395, 0.5216, 0.8053], ["Tm", 0.8092, 0.9721, 0.6473], ["Tm", 0.5624, 0.9199, 0.725], ["O", 0.8021, 0.3292, 0.2739], ["Tm", 0.0579, 0.9609, 0.7246], ["Tm", 0.253, 0.5942, 0.6665], ["O", 0.4527, 0.6242, 0.8399], ["Tm", 0.736, 0.2015, 0.5088], ["Tm", 0.4542, 0.3997, 0.3274], ["Tm", 0.8008, 0.2337, 0.355], ["O", 0.2955, 0.4147, 0.4829], ["O", 0.4906, 0.0656, 0.6986], ["O", 0.2809, 0.721, 0.8339], ["O", 0.819, 0.4055, 0.7817], ["O", 0.6877, 0.3497, 0.8904], ["O", 0.6178, 0.9656, 0.8111], ["O", 0.5791, 0.9853, 0.5071], ["Tm", 0.4269, 0.0931, 0.3773], ["Tm", 0.9263, 0.0252, 0.4504], ["Tm", 0.1263, 0.428, 0.3118], ["O", 0.5613, 0.1933, 0.5794], ["O", 0.6118, 0.959, 0.6359], ["O", 0.9545, 0.6765, 0.3578], ["Tm", 0.0474, 0.3104, 0.5802], ["O", 0.4203, 0.7762, 0.4181], ["Tm", 0.2982, 0.8962, 0.6579], ["O", 0.2399, 0.8833, 0.3563], ["O", 0.4636, 0.6508, 0.6293], ["O", 0.2386, 0.0515, 0.65], ["O", 0.9528, 0.7344, 0.7397], ["Tm", 0.7071, 0.4383, 0.5845], ["O", 0.114, 0.6966, 0.636], ["H", 0.8641, 0.7023, 0.2239], ["H", 0.4966, 0.2042, 0.2664], ["H", 0.1538, 0.0217, 0.2325], ["H", 0.8208, 0.301, 0.2388], ["H", 0.5139, 0.5929, 0.8284], ["H", 0.5519, 0.3056, 0.8329], ["H", 0.6556, 0.369, 0.9243], ["H", 0.0408, 0.3472, 0.8755]]}, "structure_after_r2scan": {"lattice_angstrom": [[11.424, 0.0, 0.0], [-5.712, 9.894, 0.0], [0.0, 0.0, 23.924]], "sites_fractional": [["W", 0.2291, 0.6733, 0.0753], ["Se", 0.8966, 0.3428, 0.0048], ["Se", 0.897, 0.3414, 0.1433], ["W", 0.3968, 0.0078, 0.0742], ["Se", 0.0634, 0.6744, 0.0046], ["Se", 0.0642, 0.6762, 0.1445], ["W", 0.2293, 0.175, 0.0746], ["Se", 0.8953, 0.8416, 0.0045], ["Se", 0.8973, 0.8456, 0.1436], ["W", 0.3961, 0.5084, 0.0755], ["Se", 0.0637, 0.1757, 0.004], ["Se", 0.0624, 0.1746, 0.1443], ["W", 0.5626, 0.8418, 0.0749], ["Se", 0.2311, 0.5087, 0.0048], ["Se", 0.2285, 0.5069, 0.1455], ["W", 0.5618, 0.3405, 0.0753], ["Se", 0.23, 0.0083, 0.0044], ["Se", 0.2301, 0.0074, 0.1435], ["W", 0.7292, 0.6767, 0.0755], ["Se", 0.3963, 0.3423, 0.0052], ["Se", 0.3954, 0.3407, 0.1452], ["W", 0.896, 0.0099, 0.0737], ["Se", 0.5622, 0.675, 0.0053], ["Se", 0.5627, 0.6759, 0.1454], ["W", 0.728, 0.1749, 0.074], ["Se", 0.3943, 0.8387, 0.0053], ["Se", 0.3959, 0.8414, 0.1448], ["W", 0.8969, 0.5096, 0.0751], ["Se", 0.5608, 0.1743, 0.0047], ["Se", 0.5621, 0.1737, 0.1448], ["W", 0.0624, 0.8412, 0.0742], ["Se", 0.7295, 0.5107, 0.0067], ["Se", 0.7284, 0.5075, 0.1446], ["W", 0.0641, 0.3417, 0.0742], ["Se", 0.7279, 0.0084, 0.004], ["Se", 0.7298, 0.0095, 0.1441], ["O", 0.6914, 0.561, 0.6496], ["Tm", 0.1771, 0.2858, 0.6999], ["O", 0.3534, 0.7803, 0.7081], ["O", 0.0463, 0.2892, 0.7696], ["Tm", 0.8994, 0.5179, 0.4431], ["Tm", 0.5287, 0.8252, 0.563], ["Tm", 0.4171, 0.599, 0.432], ["Tm", 0.0916, 0.7911, 0.2849], ["O", 0.4541, 0.2235, 0.2955], ["Tm", 0.4653, 0.8137, 0.8687], ["O", 0.9824, 0.433, 0.3792], ["Tm", 0.3955, 0.2402, 0.6102], ["O", 0.234, 0.5077, 0.3788], ["O", 0.2619, 0.0191, 0.4435], ["O", 0.7392, 0.39, 0.4991], ["Tm", 0.8972, 0.4447, 0.8592], ["O", 0.7482, 0.8832, 0.5583], ["O", 0.2151, 0.9205, 0.7422], ["Tm", 0.932, 0.361, 0.7217], ["O", 0.8231, 0.1946, 0.5835], ["O", 0.9576, 0.6558, 0.8442], ["O", 0.0843, 0.1755, 0.4101], ["O", 0.1249, 0.0016, 0.2701], ["Tm", 0.3981, 0.0304, 0.5124], ["O", 0.044, 0.1665, 0.5193], ["O", 0.9119, 0.9352, 0.7903], ["O", 0.2794, 0.119, 0.5412], ["O", 0.2079, 0.5393, 0.5719], ["Tm", 0.7488, 0.7095, 0.3785], ["O", 0.9001, 0.6134, 0.5628], ["O", 0.9466, 0.217, 0.3121], ["O", 0.5158, 0.4085, 0.5437], ["O", 0.9928, 0.91, 0.4994], ["O", 0.1921, 0.1504, 0.7558], ["Tm", 0.917, 0.6658, 0.6526], ["Tm", 0.1282, 0.7321, 0.7844], ["O", 0.9011, 0.6811, 0.241], ["O", 0.0083, 0.0942, 0.6608], ["O", 0.781, 0.3849, 0.6627], ["Tm", 0.377, 0.4941, 0.5592], ["Tm", 0.8034, 0.5136, 0.3034], ["Tm", 0.3628, 0.1341, 0.7436], ["O", 0.5051, 0.9917, 0.9089], ["Tm", 0.6606, 0.4111, 0.7321], ["O", 0.2441, 0.3037, 0.6074], ["O", 0.5835, 0.0661, 0.3518], ["O", 0.0882, 0.4427, 0.8753], ["O", 0.8008, 0.6457, 0.4537], ["O", 0.728, 0.399, 0.3817], ["Tm", 0.2022, 0.6847, 0.3793], ["O", 0.9344, 0.8489, 0.6224], ["O", 0.6522, 0.5622, 0.3023], ["O", 0.0712, 0.3831, 0.6589], ["O", 0.9867, 0.4131, 0.5017], ["O", 0.5265, 0.2396, 0.8031], ["O", 0.3217, 0.8488, 0.5659], ["O", 0.5371, 0.1685, 0.4503], ["Tm", 0.5887, 0.9463, 0.4184], ["O", 0.4607, 0.3197, 0.694], ["Tm", 0.5472, 0.6026, 0.6965], ["Tm", 0.1239, 0.6582, 0.5491], ["O", 0.1043, 0.5533, 0.7488], ["O", 0.701, 0.8469, 0.4188], ["O", 0.5024, 0.6657, 0.5099], ["O", 0.1028, 0.6943, 0.4575], ["Tm", 0.0621, 0.1216, 0.3239], ["Tm", 0.8693, 0.1, 0.7937], ["O", 0.5442, 0.5359, 0.3989], ["O", 0.6465, 0.5682, 0.7723], ["Tm", 0.6275, 0.1422, 0.8553], ["O", 0.2315, 0.3233, 0.2995], ["Tm", 0.8325, 0.7239, 0.8044], ["Tm", 0.8189, 0.7472, 0.535], ["Tm", 0.0871, 0.0469, 0.583], ["O", 0.3916, 0.2702, 0.3982], ["Tm", 0.242, 0.2013, 0.4662], ["Tm", 0.0766, 0.3533, 0.4375], ["O", 0.8141, 0.149, 0.4338], ["O", 0.8349, 0.2133, 0.8566], ["O", 0.9478, 0.9236, 0.377], ["O", 0.3258, 0.4965, 0.7257], ["Tm", 0.583, 0.3866, 0.4475], ["Tm", 0.6695, 0.1612, 0.6449], ["O", 0.7796, 0.1258, 0.7167], ["O", 0.1381, 0.6287, 0.2907], ["O", 0.6734, 0.814, 0.707], ["Tm", 0.0691, 0.8547, 0.4228], ["Tm", 0.2324, 0.515, 0.8043], ["Tm", 0.7961, 0.9554, 0.6427], ["Tm", 0.5576, 0.9151, 0.725], ["O", 0.7835, 0.3294, 0.2708], ["Tm", 0.0511, 0.9632, 0.7202], ["Tm", 0.2446, 0.5909, 0.6654], ["O", 0.447, 0.617, 0.8426], ["Tm", 0.7296, 0.1993, 0.5064], ["Tm", 0.4419, 0.398, 0.3255], ["Tm", 0.7846, 0.237, 0.3535], ["O", 0.2751, 0.4102, 0.4774], ["O", 0.4886, 0.0667, 0.6985], ["O", 0.2768, 0.7186, 0.8335], ["O", 0.81, 0.3985, 0.7806], ["O", 0.6943, 0.3473, 0.8945], ["O", 0.6122, 0.9607, 0.812], ["O", 0.5701, 0.9856, 0.5045], ["Tm", 0.409, 0.09, 0.3722], ["Tm", 0.9003, 0.0144, 0.4525], ["Tm", 0.1119, 0.4262, 0.305], ["O", 0.5575, 0.1949, 0.5783], ["O", 0.604, 0.9525, 0.6348], ["O", 0.9503, 0.6821, 0.3558], ["Tm", 0.0403, 0.3197, 0.574], ["O", 0.398, 0.7736, 0.412], ["Tm", 0.298, 0.8977, 0.6569], ["O", 0.2274, 0.8804, 0.3532], ["O", 0.4486, 0.641, 0.6263], ["O", 0.2368, 0.0537, 0.6496], ["O", 0.9498, 0.7368, 0.7363], ["Tm", 0.7009, 0.429, 0.5819], ["O", 0.1188, 0.6954, 0.6396], ["H", 0.8258, 0.6968, 0.2383], ["H", 0.5198, 0.2212, 0.2708], ["H", 0.205, 0.0657, 0.2502], ["H", 0.8055, 0.2931, 0.2389], ["H", 0.5051, 0.5836, 0.8294], ["H", 0.5415, 0.3037, 0.8326], ["H", 0.6585, 0.3784, 0.9234], ["H", 0.0408, 0.3447, 0.878]]}, "definitions": "The barrier for holes is the channel's valence edge less the insulator's, and that for electrons is the insulator's conduction edge less the channel's. By our own rule, the glass's valence edge passes over one filled level for every 20 anions, which in oxides usually puts it 0.2 to 0.7 eV under the highest, and with nitrogen can put it further. Its conduction edge passes over up to as many empty levels that are spread over fewer than ten atoms.", "run_times": ["r²SCAN and HSE06 on the channel in our DFT code, 2 runs (3 to 12 atoms): 24 to 45 s each on 16 vCPUs (AMD EPYC, Intel Xeon).", "melt, quench and vibrations of the glass with PET-MAD, 6 runs (100 atoms): 1,040 to 2,305 s each on 4 vCPUs (AMD EPYC, Intel Xeon).", "r²SCAN relaxation of the glass in our DFT code, 6 runs (100 atoms): 101 to 878 s each on 16 vCPUs (AMD EPYC, Intel Xeon).", "levels of the glass in our DFT code, once with HSE06 and twice with dielectric-dependent PBE0, 6 runs (100 atoms): 205 to 472 s each on 16 vCPUs (AMD EPYC, Intel Xeon).", "melt and quench of the film with PET-MAD, 16 runs (127 atoms): 1,389 to 2,762 s each on 4 vCPUs (AMD EPYC).", "relaxation of the sheet on the film with PET-MAD and D3, 16 runs (163 atoms): 374 to 580 s each on 4 vCPUs (AMD EPYC, Intel Xeon).", "r²SCAN+rVV10 relaxation of the stack in our DFT code, 16 runs (163 atoms): 100 to 180 s each on 16 vCPUs (AMD EPYC)."]}